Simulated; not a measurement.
{"formula": "YTi4N6", "space_group": "Cmcm", "property": "surface energy and work function", "of": {"face": "(1 0 0)", "termination": "YTi4N6, with YTi4N6 at 1.51 Å beneath it as cut"}, "method": {"name": "r²SCAN on a slab", "program": "dft", "known_error": "In our r²SCAN tests, work functions were 0.2 eV too low on average and up to 0.7 (37 faces of 16 crystals), and five elements' mean surface energies within 21% of measurement; compounds' are untested."}, "notes": ["The surface stress is rough: in our test on one face of a metal, it went from 0.8 to 1.9 N/m with the mesh and the thickness.", "The slab is bare and stoichiometric. A learned potential (PET-OMat) chose its cut and starting positions, from which r²SCAN relaxed it. A reconstruction may have been missed, and no other thickness was tried."], "values": {"surface_energy_J_per_m2": 2.41, "work_function_eV": 3.27, "tensile_surface_stress_averaged_over_directions_N_per_m": 0.9, "outer_atoms_move_out_from_slab_middle_A": {"Y": 0.1, "Ti": -0.24, "N": {"least": -0.16, "greatest": 0.42}}}, "structure": {"cell": {"a": 3.016, "b": 9.947, "c": 15.403}, "sites": [["Y", "4c", 0, 0.1511, 0.25], ["Ti", "8f", 0, 0.1072, 0.6338], ["Ti", "8f", 0, 0.3706, 0.5488], ["N", "4a", 0, 0, 0], ["N", "4c", 0, 0.8276, 0.25], ["N", "8f", 0, 0.2679, 0.0837], ["N", "8f", 0, 0.4659, 0.6556]], "relaxed_in": "r²SCAN", "starting_structure": "a calculated one from the Alexandria database", "slab": {"atoms": 154, "thickness_A": 10.6, "surface_cell": {"a": 9.95, "b": 15.4, "gamma": 90.0}}}, "ground_state": {"method": "r²SCAN", "program": "dft", "energy_above_hull_meV_per_atom": 0, "magnetic_order": "none"}, "notes_on_the_results": {"notes": ["The cut breaks 23.5 Ti–Ti (3.02 to 3.21 Å), 20.9 Ti–N (2.09 to 2.12 Å), 10.4 Y–Ti (3.35 to 3.45 Å), 7.8 Y–N (2.31 to 2.40 Å) and 2.6 Y–Y (3.02 Å) bonds per nm², for the two new faces together."]}, "run_times": {"this_property": ["The learned potential PET-OMat, first guess at the structure, which DFT may not use (22 atoms): 11 s on 4 vCPUs (AMD EPYC).", "The learned potential PET-OMat, screening and relaxations of candidate slabs, 5 runs: from 21 s (at most 112 atoms) to 6.2 min (at most 112 atoms, 14 faces) on 16 vCPUs (AMD EPYC), summing to 13 min.", "r²SCAN relaxation in a fixed cell, 3 runs (cell with vacuum): from 32 s (22 atoms, 84 k-points, 5 steps) to 2.0 min (110 atoms, 18 k-points, 7 steps) on 16 vCPUs (AMD EPYC), summing to 4.1 min.", "r²SCAN single point, 6 runs: from 37 s (22 atoms, 990 k-points) to 2.4 min (110 atoms, 36 k-points, cell with vacuum) on 16 vCPUs, summing to 8.8 min.", "Together these used 7.0 vCPU-hours.", "These runs were for 3 cuts of its faces together."]}}